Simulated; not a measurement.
{"formula": "Ba2PdO3", "space_group": "Immm", "property": "surface energy and band edges", "of": {"face": "(0 0 1)", "termination": "O, with Ba at 0.12 Å beneath it as cut"}, "method": {"name": "r²SCAN on a slab, with HSE06 for the band edges that are marked so", "program": "dft", "known_error": "In our tests on ten faces, ionisation energies were on average 0.4 eV off in HSE06 and 0.8 in r²SCAN, and up to 1.1 and 1.7 too low (MgO), and seven faces' affinities 0.3 and 0.4 eV off on average, and up to 0.9 and 1.2; the surface energy is untested."}, "notes": ["The cut breaks 12.7 Ba–O (2.66 Å) bonds per nm², for the two new faces together.", "The slab is bare and stoichiometric. A learned potential (PET-OMat) chose its cut and starting positions, from which r²SCAN relaxed it, with its middle held. A reconstruction may have been missed."], "caution": "The crystal's structure or ground state is in some doubt; see the notes after the results.", "values": {"surface_energy_J_per_m2": 0.51, "ionisation_energy_eV": 2.36, "electron_affinity_eV": 2.07, "ionisation_energy_hse06_eV": 3.27, "electron_affinity_hse06_eV": 1.58, "gap_at_face_eV": 0.29, "tensile_surface_stress_averaged_over_directions_N_per_m": 2.0, "outer_atoms_move_out_from_slab_middle_A": {"O": -0.02}}, "structure": {"cell": {"a": 3.847, "b": 4.102, "c": 13.313}, "sites": [["Ba", "4i", 0, 0, 0.3546], ["Pd", "2a", 0, 0, 0], ["O", "2d", 0.5, 0, 0.5], ["O", "4i", 0, 0, 0.1546]], "relaxed_in": "r²SCAN", "starting_structure": "a measured one from the Crystallography Open Database", "slab": {"atoms": 18, "thickness_A": 20.0, "surface_cell": {"a": 3.85, "b": 4.1, "gamma": 90.0}}}, "ground_state": {"method": "r²SCAN", "program": "dft", "energy_above_hull_meV_per_atom": 0, "magnetic_order": "none"}, "notes_on_the_results": {"notes": ["The remaining notes are on the crystal's structure and ground state.", "In r²SCAN, a gap as narrow as this crystal's is often half the real one, or less."]}, "run_times": {"this_property": ["The learned potential PET-OMat, first guess at the structure, which DFT may not use (6 atoms): 8 s on 4 vCPUs (Intel Xeon).", "The learned potential PET-OMat, screening and relaxations of candidate slabs, 3 runs (at most 128 atoms): from 24 s (1 face) to 2.8 min (12 faces) on 16 vCPUs, summing to 3.7 min.", "r²SCAN relaxation in a fixed cell (12 atoms, 36 k-points, cell with vacuum, 4 steps): 19 s on 4 vCPUs (AMD EPYC).", "r²SCAN relaxation in a fixed cell, 9 runs (cell with vacuum): from 15 s (18 atoms, 36 k-points, 4 steps) to 1.9 min (84 atoms, 21 k-points, 5 steps) on 16 vCPUs (AMD EPYC), summing to 9.1 min.", "r²SCAN single point, 7 runs: from 9 s (12 atoms, 20 k-points, cell with vacuum) to 24 s (24 atoms, 16 k-points, cell with vacuum) on 4 vCPUs (AMD EPYC), summing to 1.9 min.", "r²SCAN single point, 12 runs: from 15 s (6 atoms, 2,400 k-points) to 3.0 min (84 atoms, 50 k-points, cell with vacuum) on 16 vCPUs (AMD EPYC), summing to 13 min.", "r²SCAN single point with band energies, 3 runs (cell with vacuum): from 18 s (18 atoms, 56 k-points, bands at 39 k-points) to 3.2 min (84 atoms, 50 k-points, bands at 18 k-points) on 16 vCPUs (AMD EPYC), summing to 4.3 min.", "r²SCAN single point with band energies, 2 runs (6 atoms, bands at 1 k-point): 7 s (147 k-points) and 7 s (243 k-points) on 4 vCPUs (AMD EPYC).", "HSE06 single point with band energies (6 atoms, 147 k-points, bands at 4 k-points): 14 s on 16 vCPUs (AMD EPYC).", "HSE06 single point, 3 runs (cell with vacuum): from 55 s (12 atoms, 20 k-points) to 40 min (30 atoms, 16 k-points) on 16 vCPUs (AMD EPYC), summing to 47 min.", "HSE06 single point (60 atoms, 8 k-points, cell with vacuum): 91 min on 32 vCPUs (AMD EPYC).", "Together these used 69 vCPU-hours.", "These runs were for 4 cuts of its faces together."]}}